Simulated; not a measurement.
{"material": "amorphous Ti₀.₇Al₀.₃O₁.₁₃N₀.₄₈ on GaN", "family": "amorphous insulators on GaN and silicon carbide", "design": {"channel": "GaN", "host": "Ti", "guest": "Al", "share": 0.3, "nitrogen": 0.3}, "what": "band alignment of amorphous Ti₀.₇Al₀.₃O₁.₁₃N₀.₄₈ on GaN(0001)", "method": "The line-up is the mean of 10 stacks in r²SCAN, and the insulator's edges are the median of 6 vibrating cells in dielectric-dependent PBE0. All were quenched with the learned potential PET-MAD. The channel's edges are HSE06's, with spin–orbit coupling. The code is our DFT code, but for the channel's lattice and spin–orbit shift and the permittivity, which are VASP's. The interfaces are abrupt, with no interlayer. A stack has a gap if r²SCAN gives it over 0.3 eV at its one k-point. The others are averaged in, and the barriers are unsound if they are the majority. The optical permittivity is from r²SCAN in VASP.", "check_against_measurements": {"summary": "Barriers for holes were compared with 18 photoemission values from three groups, mostly of simple oxides on GaN. A change of insulator within one group's values was 0.63 eV off, against 1.03 eV for predicting no change, but among the metal oxides alone it was hardly better than predicting no change. Barriers for electrons failed the same check (1.6 eV off, no better than no change), and oxynitrides, the interface's own dipole and the other properties are unchecked.", "properties": {"barrier for holes": {"bar": "missed, with an error in a change of 0.63 eV, where 0.5 was allowed and predicting no change gives 1.03", "least_change_taken_as_resolved": "0.65 eV"}}, "failed": {"barrier for electrons": "an error in a change of 1.63 eV, against a bar of 0.50 and 1.60 for predicting no change"}}, "known_limit": "Against 12 measured cases on GaN and SiC, ten of this method's conduction edges were within about 0.8 eV, as often high as low. MgO's was about 3 eV too low, and that of an oxide of Al and Ti 1.5 eV too high. So a change in the barrier for electrons between insulators was no better than predicting none.", "caveats": ["By our own rule, a cell is partly crystallised if its cations' strongest Bragg peak is over half a perfect crystal's. Glassy ones have 0.15 to 0.4 of it, and some lie between.", "The hybrid's gaps of these glasses can miss those of real films by about 2 eV either way. Silica's is 9.9 eV against a measured 8.9 (Afanas'ev and Stesmans, 2000), and MgO's barriers on GaN are 2.3 eV for holes and 0.1 for electrons, against a measured 1.2 and 2.8 (Supardan and colleagues, 2019)."], "why_null": "On GaN, this method put the conduction edge about 3 eV too low for MgO, and 1.5 eV too high for an oxide of Al and Ti, so it gives no barrier for electrons for insulators like those.", "against_photoemission": "This very pair wasn't compared. In the check's TiO₂ on GaN, the insulator's conduction edge over the channel's valence edge is 0.53 eV above one group's measured value, and the barrier for holes is 0.34 eV above one group's measured value. Nitrogen moves the valence edge, and this design may miss by another amount.", "percent_of_stacks_with_a_gap": 100.0, "channel_gap_ev": 3.154, "values": {"electron_barrier_ev": null, "hole_barrier_ev": 0.048, "insulator_gap_ev": 3.465}, "standard_errors_of_sampling": {"electron_barrier_ev": null, "hole_barrier_ev": 0.059, "insulator_gap_ev": 0.089}, "partly_crystallised_but_counted_with_the_rest": {"stacks": "0 of 10", "cells_of_the_glass": "0 of 6"}, "definitions": "The barrier for holes is the channel's valence edge less the insulator's, and that for electrons is the insulator's conduction edge less the channel's. By our own rule, the glass's valence edge passes over one filled level for every 20 anions, which in oxides usually puts it 0.2 to 0.7 eV under the highest, and with nitrogen can put it further. Its conduction edge passes over up to as many empty levels that are spread over fewer than ten atoms.", "run_times": ["r²SCAN and HSE06 on the channel's crystal in our DFT code (4 atoms): 11 s on 16 vCPUs (Intel Xeon).", "melt, quench and vibrations of the glass with PET-MAD, 6 runs (112 atoms): 1,492 to 2,085 s each on 4 vCPUs (AMD EPYC, Intel Xeon).", "r²SCAN relaxation of the glass in our DFT code, 6 runs (112 atoms): 224 to 932 s each on 16 vCPUs (Intel Xeon).", "levels of the glass in our DFT code, once with HSE06 and twice with dielectric-dependent PBE0, 6 runs (112 atoms): 419 to 773 s each on 16 vCPUs (Intel Xeon).", "melt and quench of the insulator on the channel with PET-MAD, 10 runs (296 atoms): 1,299 to 1,741 s each on 16 vCPUs (AMD EPYC).", "r²SCAN relaxation of the stack in our DFT code, 10 runs (386 atoms): 446 to 1,219 s each on 16 vCPUs (Intel Xeon)."]}